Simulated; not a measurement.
{"material": "amorphous Mg₆₀Ni₂₁Al₁₉", "nominal_atomic_percent": {"Al": 19.0, "Mg": 60.0, "Ni": 21.0}, "how_its_cells_were_made": "The learned potential PET-MAD-S 1.6 cooled 6 melts of about 100 atoms (starting temperature 1400 to 1700 K) at 15 to 18 K/ps, with its pressure corrected to DFT's, to 45% of their starting temperature, and then to 300 K in a few ps. VASP, in r²SCAN at one k-point, without spin, then relaxed each glass's atoms and volume at 0 K. So fast a quench leaves more disorder than a real glass has, and the composition may really crystallise or unmix.", "cell": "Number 5 of 6. One cell's values scatter about the glass's.", "atoms_in_the_cell": {"Al": 18, "Mg": 59, "Ni": 21}, "structure": {"method": "A learned potential's quench, relaxed in r²SCAN by VASP.", "cubic_cell_side_angstrom": 12.141, "positions_angstrom": {"Al": [[11.48, 6.24, 7.69], [8.11, 10.17, 3.47], [5.8, 11.49, 3.78], [8.71, 1.17, 7.95], [11.15, 4.4, 9.7], [11.84, 10.65, 6.62], [7.72, 11.27, 5.93], [10.12, 0.67, 5.77], [10.21, 1.32, 1.13], [12.08, 8.31, 11.0], [2.67, 5.86, 8.69], [6.57, 1.54, 5.23], [8.79, 10.85, 9.64], [3.37, 10.32, 4.98], [10.15, 1.33, 10.46], [11.41, 0.29, 3.31], [5.02, 1.68, 2.71], [8.77, 9.71, 0.78]], "Mg": [[6.27, 9.17, 1.61], [6.27, 4.38, 4.3], [2.28, 0.23, 2.47], [0.87, 1.32, 5.36], [2.47, 7.17, 11.3], [7.13, 4.22, 10.37], [4.76, 11.65, 0.29], [3.33, 1.15, 10.15], [2.43, 5.4, 1.85], [3.15, 2.6, 0.77], [0.26, 1.76, 8.65], [2.4, 7.48, 4.41], [11.59, 5.92, 3.08], [7.28, 3.59, 7.33], [0.79, 10.19, 3.95], [1.45, 8.69, 8.7], [5.42, 6.59, 9.15], [12.11, 5.52, 12.11], [1.7, 3.82, 10.5], [9.34, 5.35, 5.29], [4.53, 5.16, 11.78], [6.69, 6.48, 6.36], [2.19, 10.38, 11.32], [5.81, 8.79, 4.68], [3.86, 0.91, 5.24], [7.85, 2.58, 2.68], [7.99, 7.09, 3.21], [10.49, 3.38, 7.12], [7.18, 0.86, 10.37], [7.49, 0.05, 1.25], [3.86, 5.47, 6.2], [9.85, 4.24, 1.45], [4.96, 8.62, 11.33], [4.65, 3.77, 8.9], [7.83, 7.64, 10.83], [3.26, 3.52, 3.98], [0.88, 8.03, 1.59], [8.76, 5.85, 8.53], [10.67, 2.96, 4.06], [9.87, 7.13, 0.62], [0.76, 4.81, 5.51], [11.62, 11.06, 9.74], [10.25, 8.65, 8.47], [0.46, 2.95, 1.91], [7.18, 5.22, 0.98], [4.95, 6.59, 2.6], [11.75, 7.92, 5.49], [4.96, 10.78, 9.37], [0.67, 1.09, 11.71], [5.34, 1.1, 7.76], [2.45, 11.48, 7.54], [10.49, 8.87, 2.96], [3.98, 8.46, 7.15], [2.62, 2.81, 7.18], [5.96, 2.51, 0.21], [8.93, 8.57, 5.75], [3.42, 9.39, 2.12], [6.98, 9.05, 8.06], [11.62, 10.61, 0.67]], "Ni": [[9.92, 9.24, 10.98], [10.16, 10.69, 4.73], [8.57, 2.54, 12.0], [5.01, 3.11, 6.16], [9.59, 10.93, 7.35], [9.45, 11.68, 11.77], [9.12, 3.1, 9.4], [1.56, 6.89, 6.87], [0.78, 4.38, 8.05], [5.01, 4.01, 2.03], [8.65, 2.58, 5.41], [1.64, 9.29, 6.25], [8.39, 0.4, 4.0], [7.08, 10.28, 11.28], [10.41, 6.8, 10.18], [11.1, 3.1, 11.72], [7.12, 11.55, 8.19], [9.72, 11.35, 2.21], [9.35, 4.97, 11.22], [0.63, 6.37, 9.69], [5.31, 10.93, 6.3]]}}, "density": {"method": "The volume that VASP's r²SCAN gave after the learned potential's quench.", "known_error": "Against 31 measured amorphous metals it was 3% high on average, and its root-mean-square error in a change was 9%.", "g_per_cm3": 2.93}, "resistivity": {"method": "Calculated by the Kubo–Greenwood formula, in r²SCAN without spin, by our plane-wave PAW DFT code, at 500 eV on a shifted 3×3×3 mesh. The formula's delta function is broadened to a half-width of 0.1 eV at 1/e of its height. The conductivity is averaged over the axes. The structure is VASP's relaxed one, with no thermal motion, so the temperature enters only by the Fermi function. Spin–orbit coupling, localisation beyond the cell, and a real sample's impurities, voids and surfaces are left out.", "known_error": "It narrowly missed our bar on 93 measured amorphous metals with under 40% of Mn, Fe and Co. It was about 10% low on average, and the root-mean-square error of the logarithm was 26% (32% among films), against 53% for one constant. By a split made afterwards, the 71 that are based on transition metals give 21% against 28%, with 83% of clearly different pairs in the right order, where our bar is 85%. All ten that measure over 300 µΩ cm came out at 0.4 to 0.7 of that. Only one of the 93 held nitrogen, and none was a boride or phosphide of an early transition metal.", "cautions": ["Some of these results are doubtful; see the notes after them."], "at_300_k_microohm_cm": 110.0, "at_other_broadenings_microohm_cm": {"0.05 eV": 161.0, "0.2 eV": 96.5, "0.4 eV": 94.2}, "notes_on_the_results": {"cautions": ["In this cell, the program found no broadening at which the conductivity is level at 300 K.", "Halving or doubling the broadening changes it by over a fifth, so it isn't converged.", "Among the checked alloys that were calculated at 100 to 200 µΩ cm, one constant did as well as this method (22%), so a small difference from another such alloy may not be real."]}}, "density_of_states": {"method": "Our sums over the same levels, in r²SCAN without spin, by our plane-wave PAW DFT code, each broadened by exp(−x²/s²) with s = 0.15 eV, and counting both spins.", "known_error": "It wasn't checked against measurements. A measured Sommerfeld coefficient is larger than the bare one, by the electrons' coupling to vibrations and spins.", "at_the_fermi_level_per_ev_and_atom": 0.34}, "run_times": ["r²SCAN ground state and Kubo–Greenwood sums in our DFT code (98 atoms): 169 s on 16 vCPUs (AMD EPYC)."]}